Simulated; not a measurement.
{"formula": "Hf4Ti2C3P3", "space_group": "C2/c", "property": "relaxed structure and formation energy", "method": {"name": "r²SCAN", "program": "dft", "known_error": "On compounds other than oxides and halides in our tests, it missed measured formation enthalpies by 0.06 eV per atom and volumes by 1.6% on average. Its competing phases and elements may have used any of our builds. Put on one zero, their energies agreed within 0.13 meV per atom in nine of ten, but about one magnetic run in fifty ended in another state."}, "notes": ["A learned potential took the relaxation's first steps, and DFT finished it. No distortion of lower symmetry was looked for, except any that an order of spins or orbitals brings, so the crystal may be unstable against one.", "The values with spin–orbit coupling rest on a further run, with no atom moved. All the others leave it out.", "The hull is built from a list of measured and predicted phases of these elements, in the same method. Most of those were relaxed by a learned potential and then loosely by DFT, which in a few left the potential's cell as it was.", "In our tests the cohesive energies of 22 transition metals missed by 0.4 eV per atom on average, and a compound carries its elements' errors in proportion.", "The states at the Fermi level are averaged over about 0.1 eV.", "A label such as Hf1 counts that element's sites, in the structure's order.", "Our list of phases has no other structure of this formula, so none was compared."], "structure": {"cell": {"a": 10.061, "b": 5.806, "c": 12.258, "beta": 105.85}, "sites": [["Hf", "8f", 0.1185, 0.0841, 0.1056], ["Hf", "8f", 0.2152, 0.0827, 0.3944], ["Ti", "8f", 0.0491, 0.4174, 0.9001], ["C", "4c", 0.25, 0.25, 0], ["C", "8f", 0.0818, 0.2546, 0.5], ["P", "4e", 0, 0.8996, 0.25], ["P", "8f", 0.1581, 0.425, 0.2497]], "relaxed_in": "r²SCAN", "before_relaxation": {"source": "a calculated one from the Open Quantum Materials Database", "space_group": "C2/c", "cell": {"a": 10.017, "b": 5.781, "c": 12.348, "beta": 105.67}, "sites": [["Hf", "8f", 0.1184, 0.0842, 0.1053], ["Hf", "8f", 0.2153, 0.0831, 0.3948], ["Ti", "8f", 0.0497, 0.4167, 0.9013], ["C", "4c", 0.25, 0.25, 0], ["C", "8f", 0.0818, 0.2541, 0.5], ["P", "4e", 0, 0.8981, 0.25], ["P", "8f", 0.1571, 0.4267, 0.2497]]}}, "values": {"formation_energy_eV_per_atom": -1.175, "energy_above_hull_meV_per_atom": 51, "cohesive_energy_eV_per_atom": 6.83, "band_gap_eV": 0.0, "states_at_fermi_level_per_eV_per_atom": 0.46, "unenhanced_sommerfeld_coefficient_mJ_per_K2_per_mol_of_atoms": 1.09, "density_g_per_cm3": 9.05, "volume_Å3_per_atom": 14.35, "magnetic_order": "none", "formation_energy_with_spin_orbit_eV_per_atom": -1.175, "band_gap_with_spin_orbit_eV": 0.0, "states_at_fermi_level_with_spin_orbit_per_eV_per_atom": 0.46, "dimensions_of_bonding": 3, "is_polar": false, "nearest_neighbours_Å": {"Ti–C": 2.24, "Hf–C": 2.3, "Ti–P": 2.54}, "neighbours": {"Hf1 and Hf2": "3 C at 2.30 to 2.33 Å, 3 P at 2.61 to 2.62 Å, 4 Ti at 3.10 to 3.36 Å and 6 Hf at 3.16 to 3.41 Å [HfC₃P₃ octahedron, angles 82 to 94°]", "Ti": "3 C (2 at 2.24 and 1 at 2.28 Å), 3 P (1 at 2.54, 1 at 2.55 and 1 at 2.56 Å), 1 Ti at 3.04 Å and 8 Hf (2 at 3.10, 2 at 3.34 and 4 at 3.36 Å) [TiC₃P₃ octahedron, angles 77 to 95°]", "C1": "2 Ti at 2.28 Å and 4 Hf at 2.30 Å", "C2": "2 Ti at 2.24 Å and 4 Hf (2 at 2.30 and 2 at 2.33 Å)", "P1 and P2": "2 Ti at 2.54 to 2.56 Å and 4 Hf at 2.61 to 2.62 Å"}, "lowest_mixture_of_other_formulas": [{"formula": "HfP", "space_group": "P6_3/mmc", "share_of_atoms": 0.444, "formation_energy_eV_per_atom": -1.437, "structure_is_from": "the Materials Project"}, {"formula": "TiC", "space_group": "Fm-3m", "share_of_atoms": 0.333, "formation_energy_eV_per_atom": -0.98, "structure_is_from": "the Materials Project"}, {"formula": "Hf4C3P", "space_group": "P6_3/mmc", "share_of_atoms": 0.222, "formation_energy_eV_per_atom": -1.174, "structure_is_from": "OQMD"}], "energy_above_that_mixture_meV_per_atom": 51}, "notes_on_the_results": {"notes": ["Through its 3 C and 3 P, each Hf shares a face with 1 Hf, edges with 5 Hf and 4 Ti, and corners with 5 Hf (Hf–C/P–Hf 132 to 180°) and 4 Ti. Through its 3 C and 3 P, Ti shares a face with 1 Ti, edges with 8 Hf and 1 Ti, and corners with 8 Hf and 1 Ti (Ti–C–Ti 180°).", "The formation energy is relative to hcp Hf, ω-Ti (lower in r²SCAN than its usual form), graphite and black P (measured enthalpies usually start from red P or else from white P, which lies higher).", "No lower state came from starting with parallel or opposed spins."]}, "run_times": {"relaxation_and_ground_state": ["The learned potential PET-MAD, first guess at the structure, which DFT may not use (24 atoms): 13 s on 4 vCPUs (Intel Xeon).", "r²SCAN single point (24 atoms, 30 k-points, spin-polarised): 41 s on 4 vCPUs (Intel Xeon).", "r²SCAN single point, 10 runs: from 13 s (24 atoms, 100 k-points, light settings) to 1.7 min (48 atoms, 50 k-points, spin-polarised, light settings) on 16 vCPUs (Intel Xeon), summing to 7.7 min.", "r²SCAN relaxation, 2 runs (24 atoms): 48 s (144 k-points, 5 steps) and 82 s (288 k-points, 4 steps) on 16 vCPUs (Intel Xeon).", "r²SCAN single point with band energies (24 atoms, 144 k-points, bands at 219 k-points): 78 s on 16 vCPUs (Intel Xeon).", "r²SCAN single point with density of states (24 atoms, 64 k-points, 512-point k-mesh for the density of states): 34 s on 16 vCPUs (Intel Xeon).", "r²SCAN+SOC single point with density of states (24 atoms, 64 k-points, 512-point k-mesh for the density of states): 2.0 min on 16 vCPUs (Intel Xeon).", "Together these used 3.7 vCPU-hours."]}}